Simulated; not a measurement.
{"formula": "LaSAt", "space_group": "R-3m", "property": "relaxed structure and formation energy", "method": {"name": "r²SCAN+rVV10", "program": "our DFT code", "known_error": "On layered crystals in our tests, it missed measured formation enthalpies by 0.08 eV per atom and volumes by 1.9% on average."}, "notes": ["A learned potential took the relaxation's first steps, and DFT finished it. No distortion of lower symmetry was looked for, except any that an order of spins or orbitals brings, so the crystal may be unstable against one.", "The values with spin–orbit coupling rest on a further run, with no atom moved. All the others leave it out. In our tests on six compounds, our DFT code and VASP differed by 0.01 eV per atom on average in the coupling's effect on the formation energy.", "The hull is built from a list of measured and predicted phases of these elements, in the same method. Most of those were relaxed by a learned potential and then loosely by DFT, which in a few left the potential's cell as it was.", "Nearly all the compounds of At from which the hull is built are copies of like elements' compounds, so a missing competing phase is likelier than usual.", "Spin–orbit coupling, left out unless a result names it, is strong in At. In our r²SCAN tests it raised four astatides' formation energies by 0.2 eV per At atom, lowered KAtF₄'s by as much, and narrowed the astatides' gaps by up to 0.9 eV.", "Astatine has no stable isotope, so this crystal is radioactive.", "The gap in r²SCAN+rVV10 is typically 20 to 30% too narrow, by our tests.", "With spin–orbit coupling a gap in r²SCAN+rVV10 is usually too narrow, so it needn't be nearer the real one than the gap without."], "values": {"formation_energy_eV_per_atom": -2.098, "energy_above_hull_meV_per_atom": 0, "band_gap_eV": 2.52, "gap_is_direct": false, "least_direct_gap_eV": 3.05, "density_g_per_cm3": 5.81, "volume_Å3_per_atom": 36.3, "magnetic_order": "none", "formation_energy_with_spin_orbit_eV_per_atom": -2.032, "band_gap_with_spin_orbit_eV": 2.09, "least_direct_gap_with_spin_orbit_eV": 2.62, "dimensions_of_bonding": 2, "is_polar": false, "nearest_neighbours_Å": {"La–S": 2.83, "La–At": 3.47}, "neighbours": {"La": "4 S (3 at 2.83 and 1 at 2.89 Å) and 3 At at 3.47 Å", "S": "4 La (3 at 2.83 and 1 at 2.89 Å)", "At": "3 La at 3.47 Å"}, "lowest_mixture_of_other_formulas": [{"formula": "La2S3", "space_group": "Pnma", "share_of_atoms": 0.556, "formation_energy_eV_per_atom": -2.538, "structure_is_from": "the Materials Project"}, {"formula": "LaAt3", "space_group": "Cmcm", "share_of_atoms": 0.444, "formation_energy_eV_per_atom": -1.492, "structure_is_by_analogy": true}], "energy_above_that_mixture_meV_per_atom": -25}, "structure": {"cell": {"a": 4.731, "c": 33.71}, "sites": [["La", "6c", 0, 0, 0.1127], ["S", "6c", 0, 0, 0.1983], ["At", "6c", 0, 0, 0.3828]], "relaxed_in": "r²SCAN+rVV10", "before_relaxation": {"source": "a guess, made by putting other elements into another crystal's structure, with its cell estimated from like compounds, by learned potentials and a fit to DFT's volumes", "space_group": "R-3m", "cell": {"a": 4.716, "c": 34.977}, "sites": [["La", "6c", 0, 0, 0.1148], ["S", "6c", 0, 0, 0.1978], ["At", "6c", 0, 0, 0.3844]]}}, "notes_on_the_results": {"notes": ["Through its 4 S, La shares edges with 3 La, and corners with 6 La (La–S–La 113°). That count leaves out At.", "The strongest bonds, judged by their lengths, form layers, and the shortest contact between those is At–At at 4.31 Å.", "The formation energy is relative to double hcp La, orthorhombic S₈ and solid At₂ (a calculated form, as the solid has never been made).", "Another structure of this formula, one built by analogy with a form of LaSI, in space group Pbcm, lies 20 meV per atom above the crystal.", "The relaxed crystal is itself among the listed phases, one built by analogy with a form of SmSI.", "No moments survive from a start with parallel spins.", "The band gap is indirect, from Γ to a point near k = (0.33, 0.33, 0). The least direct gap lies at Γ. Here k is in the reciprocal axes of the conventional cell."]}, "run_times": {"relaxation_and_ground_state": ["The learned potential PET-MAD, first guess at the structure, which DFT may not use (6 atoms): 15 s on 4 vCPUs (AMD EPYC).", "Our DFT code, r²SCAN+rVV10 single point, 2 runs (6 atoms, 49 k-points): 11 s and 24 s (spin-polarised) on 4 vCPUs (Intel Xeon).", "Our DFT code, r²SCAN+rVV10 relaxation (6 atoms, 49 k-points, 24 steps): 7.3 min on 4 vCPUs (Intel Xeon).", "Our DFT code, r²SCAN+rVV10 relaxation (6 atoms, 242 k-points, 5 steps): 43 s on 16 vCPUs (Intel Xeon).", "Our DFT code, r²SCAN+rVV10 single point with band energies, 2 runs (6 atoms, 49 k-points): 14 s (bands at 25 k-points) and 47 s (bands at 57 k-points) on 4 vCPUs (Intel Xeon).", "Our DFT code, r²SCAN+rVV10+SOC single point with band energies, 2 runs (6 atoms, 49 k-points): 39 s (bands at 11 k-points) and 4.3 min (with a search for the band edges over many further k-points) on 16 vCPUs (Intel Xeon).", "Together these used 2.1 vCPU-hours."]}}